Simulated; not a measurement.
{"formula": "TiNi3Zn2", "space_group": "P-3m1", "property": "magnetic ground state among collinear orders", "method": {"name": "r²SCAN", "program": "dft", "known_error": "On metals of V to Ni other than oxides and halides in our tests, it told rightly whether a magnet has a net moment or is an antiferromagnet in 82 of 96, made strong magnets' net moments 14% too large on average, and gave moments to 13 of 22 that have no magnetic order. Its competing phases and elements may have used any of our builds. Put on one zero, their energies agreed within 0.13 meV per atom in nine of ten, but about one magnetic run in fifty ended in another state."}, "notes": ["The moments are spins alone, and a site's is that within a sphere whose radius is about 0.4 of its atom's shortest bond.", "A label such as Ni1 counts that element's sites, in the structure's order.", "Moments that are too large can reverse the polarisation's sign, as they do in iron.", "In our tests r²SCAN made most magnetic metals' net moments too large, a few by over half. A weak moment can be several times too large, and even a large one may not be real."], "caution": "Some of these results are doubtful; see the notes after them.", "values": {"magnetic_order": "ferrimagnetic", "kind_of_order_is_decided_in_this_method": false, "net_moment_μB_per_formula_unit": 0.04, "magnetisation_T": 0.006, "site_moments_μB": {"Ni1": 0.1, "Ni2": 0.22, "Ni3": -0.26}, "spin_polarisation_at_fermi_level_percent": -7, "list_of_orders": [{"order": "the ground state's order (spins opposed in all of the Ni2–Ni3 pairs at 4.07 Å)", "energy_meV_per_magnetic_atom": 0}, {"order": "no moments", "energy_meV_per_magnetic_atom": 3.2}]}, "structure": {"cell": {"a": 4.091, "c": 9.986}, "sites": [["Ti", "2d", "1/3", "2/3", 0.1694], ["Ni", "2c", 0, 0, 0.254], ["Ni", "2d", "1/3", "2/3", 0.4165], ["Ni", "2d", "1/3", "2/3", 0.916], ["Zn", "1a", 0, 0, 0], ["Zn", "1b", 0, 0, 0.5], ["Zn", "2d", "1/3", "2/3", 0.6654]], "relaxed_in": "r²SCAN", "starting_structure": "a calculated one from the Alexandria database"}, "ground_state": {"method": "r²SCAN", "program": "dft", "energy_above_hull_meV_per_atom": 16}, "notes_on_the_results": {"notes": ["Another order lies about as low in the rougher runs, and the net moment is small, so the kind of order isn't decided.", "By their coarse meshes of k-points, the list's energies can be several meV off.", "The polarisation is averaged over about 0.1 eV, and is negative since it favours the minority spin.", "Spins are parallel out to 2.90 Å, and opposed in all of the Ni2–Ni3 pairs at 4.07 Å and in none of the Ni2–Ni2 pairs at 4.09 Å. DFT often gives a metal weak moments that the real one lacks, so this one's may not be real.", "This is the lowest state found from 19 collinear starts. The list's distances and energies, per magnetic atom, are from rougher runs with fewer k-points, on the structure relaxed from parallel spins. Some spins of a parallel start turned over by themselves, so there is no relaxed parallel state to compare with. The atoms that count as magnetic here are 2/3 of the Ni."]}}